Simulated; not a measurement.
{"formula": "Co5PdTe12", "space_group": "C2/m", "property": "plasma frequency and Fermi velocity", "method": {"name": "r²SCAN+rVV10", "program": "The DFT code and BoltzTraP2 26.3.1", "known_error": "In our tests on 28 metals, its plasma frequencies missed the measured ones by 13% in the median and were mostly too high, most of all in the magnets Fe and FeSn, at 1.7 and 2.6 times the measured."}, "notes": ["BoltzTraP2 interpolated the bands from 1057 irreducible k-points. The sums over the Fermi surface are at 300 K, without spin–orbit coupling. The plasma frequency is Drude's, unscreened. All electrons are taken to have one mean free path λ, which isn't calculated. Correlations that make electrons heavier are left out."], "values": {"plasma_frequency_eV": 3.42, "rms_fermi_velocity_1e5_m_per_s": 5.02, "resistivity_times_mean_free_path_1e-16_ohm_m2": 22.1, "lowest_plasma_frequency_eV": 1.67, "highest_plasma_frequency_eV": 4.02, "resistivity_times_mean_free_path_along_best_axis_1e-16_ohm_m2": 16.0, "resistivity_times_mean_free_path_along_worst_axis_1e-16_ohm_m2": 96.1}, "structure": {"cell": {"a": 6.515, "b": 11.288, "c": 11.682, "beta": 100.83}, "sites": [["Co", "2a", 0, 0, 0], ["Co", "4g", 0, 0.3321, 0], ["Co", "4h", 0, 0.1667, 0.5], ["Pd", "2d", 0, 0.5, 0.5], ["Te", "4i", 0.1089, 0, 0.3796], ["Te", "4i", 0.2945, 0, 0.8854], ["Te", "8j", 0.1346, 0.3248, 0.3796], ["Te", "8j", 0.2055, 0.1667, 0.1155]], "relaxed_in": "r²SCAN+rVV10", "starting_structure": "a calculated one from the Alexandria database"}, "ground_state": {"method": "r²SCAN+rVV10", "program": "dft", "energy_above_hull_meV_per_atom": 32, "magnetic_order": "none"}, "notes_on_the_results": {"notes": ["The plasma frequency is 4.02 eV along a, 4.01 along b and 1.67 normal to the ab plane, with a root mean square of 3.42. On their own k-mesh, these sums have 0.41 states per eV and atom at the Fermi level.", "The resistivity times λ is 16.0 × 10⁻¹⁶ Ω m² along b, 16.0 along a and 96.1 normal to the ab plane, with a harmonic mean of 22.1."]}, "run_times": {"this_property": ["r²SCAN+rVV10 single point with band energies, 8 runs (18 atoms, 120 k-points): from 25 s (bands at 60 k-points) to 2.2 min (bands at 529 k-points) on 16 vCPUs, summing to 8.5 min.", "BoltzTraP2, band interpolation and Boltzmann transport, 4 runs (18 atoms, 6 bands): from 3 s (381 irreducible k-points) to 8 s (1,057 irreducible k-points) on 4 vCPUs (AMD EPYC), summing to 19 s.", "Together these used 2.3 vCPU-hours."]}}